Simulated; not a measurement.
{"fragment": "cyclo[CH(SiH2)CHCHCHCH]", "formula": "SiC5H7", "face": "NiSi(010)", "about": "Part of a network of reactions for the thermal atomic layer deposition of NiSi on itself. The slab was cut from the crystal at rev-vdW-DF2's lattice (a = 5.156, b = 3.364, c = 5.600 Å), and is 6.7 Å thick, with its lowest 40% of atoms held and Ni and Si outermost. In rev-vdW-DF2 its surface energy is 16% above that of the lowest face that was tried, (111), at chemical potentials midway between those of the film's equilibria with its two neighbouring solids. In rev-vdW-DF2's tests of this slab with Cl, CO and an adatom, a finer k-mesh than the energies' moved an energy of adsorption by up to 0.01 eV (0.9%), a wider cell (where the site was the same) by 0.05 eV (3.9%), and more held layers by 0.03 eV (2.3%), where the percentages are of those energies' mean size. Large adsorbates in the wide cell also shift the top atoms sideways, by up to 0.5 Å, which those tests don't cover. ", "method": "Plane-wave PAW DFT. rev-vdW-DF2 made the structures and vibrations, from starts that learned potentials proposed, and r²SCAN+rVV10, optB88-vdW and RPBE are single points on those structures. optB88-vdW is close kin to rev-vdW-DF2, so their agreement shows little, and RPBE has no dispersion, so it binds large fragments too weakly. A star marks what is adsorbed. Each fragment is alone in its cell on a clean face, where a film that grows is crowded and rough. Energies are electronic, with no zero-point energy unless they say so. The slab is Ni40Si40, with its lowest 32 atoms held, in a cell of 1.16 nm² by 22.5 Å, with a dipole correction. Its k-mesh is 2×2 shifted for structures and 3×3 shifted for energies, which are extrapolated from a Gaussian smearing of 0.2 eV. Each energy had a search for lower electronic states. rev-vdW-DF2's also tested for a magnet, and the other methods have spin only where it found one. Free molecules and solids were relaxed in rev-vdW-DF2 too, in cells and meshes of their own, and each method has one cutoff for them and the slab. Atoms count as bonded within 1.22 times the sum of their covalent radii plus 0.1 Å, and hollows of different stacking aren't told apart. Wavenumbers are with the slab held still, so by the reduced mass the stretch of a bond to one of its atoms is too low, by up to about half where that atom is much the lighter.", "search": "The learned potential PET-MAD relaxed 112 starts, which were made by docking it at random sites. It then tried 96 changes to the lowest. Another learned potential relaxed 144 more starts. DFT relaxed 5 of the proposed structures.", "known_errors": ["Against 9 binding energies of H, O and small molecules on Ru, Rh and Ir, derived from measurements, the mean absolute error was 0.33 eV (29% of the mean size) in rev-vdW-DF2, 0.49 (43%) in r²SCAN+rVV10, 0.33 (29%) in optB88-vdW and 0.29 (25%) in RPBE. In rev-vdW-DF2, all of them were too strong. RPBE's error is mostly that of NH₃ and two alkanes, which it binds too weakly or not at all. In rev-vdW-DF2, 7 differences between them of over 0.2 eV (0.61 on average) were 25% off, and 100% had the right sign. So rev-vdW-DF2 missed our pass mark (0.2 eV and 25%, with differences under 50% off and 85% right in sign). Trends between faces are barely tested. No measured case had a halogen, a precursor or a large ligand, or was on Mo or a compound.", "A random 75 early fragments were searched again, about three times as hard and from another seed. In rev-vdW-DF2 that found a state over 0.1 eV lower (3% of a mean formation energy) in 6 of them, by at most 0.8 eV. The larger ones among them had had about 50 to 65 starts on PET-MAD, where later ones have 112."], "first_starts_that_became_something_else_on_PET-MAD": {"[CH]1[CH][CH]2[SiH2][CH]2[CH]1*": 5, "(Cp)* + SiH2*": 5, "cyclo[CCHCH(SiH2)CHCH]* + H*": 1, "cyclo[CH(SiH)CHCHCHCH]* + H*": 1, "others": 1}, "formation_energy_eV": {"reaction": "SiH4(g) + 5 CH4(g) → cyclo[CH(SiH2)CHCHCHCH]* + 8.5 H2(g)", "rev-vdW-DF2": 3.32, "r²SCAN+rVV10": 3.68, "optB88-vdW": 3.48, "RPBE": 5.55, "range": "2.23 eV, 56% of their mean size (0.36 eV without RPBE)", "signs": "agree"}, "in_rev-vdW-DF2": {"bonded": "Si to 2 Ni; H to 1 Ni; C to 1 Si (×2); C to 1 Ni (×2)", "bonds_to_the_slab_Å": {"Si1–Ni(s)": [2.3, 2.32], "H3–Ni(s)": [1.67], "C6–Si(s)": [1.96], "C8–Ni(s)": [2.23], "C10–Ni(s)": [2.15], "C12–Si(s)": [1.92]}, "own_bonds_Å": {"Si1–H2": 1.5, "Si1–H3": 1.61, "Si1–C4": 1.91, "C4–C6": 1.55, "C6–C8": 1.51, "C8–C10": 1.39, "C4–C12": 1.54, "C10–C12": 1.53}, "bader_charge_e": -1.11, "bader_charges_e": {"Si1": 1.96, "C4": -0.63, "C6": -0.58, "C8": -0.1, "C10": -0.14, "C12": -0.59}, "work_function_eV": {"clean": 5.01, "with_it": 4.34}, "d_band_centre_of_the_bonded_atoms_when_clean_eV": -1.77, "largest_move_of_a_slab_atom_Å": 0.21, "poses_and_their_eV_above_it_on_the_structures_mesh": [["Si to 2 Ni; H to 1 Ni; C to 1 Si (×2); C to 1 Ni (×2)", 0.0], ["Si to 2 Ni and 1 Si; H to 1 Ni; C to 1 Ni (×2); C to 1 Si (×2)", 0.11], ["Si to 2 Ni; C to 1 Si (×2); C to 1 Ni (×2)", 0.14], ["Si to 1 Ni and 1 Si; H to 1 Ni; C to 1 Ni (×2); C to 1 Si (×2)", 0.15], ["Si to 1 Si; H to 1 Ni; C to 1 Ni (×2); C to 1 Si (×2)", 0.23]], "structure_Å": "Si1 0.00 0.00 1.80; H2 -0.93 0.24 2.94; H3 -0.01 -1.61 1.74; C4 1.77 0.43 2.35; H5 1.76 0.44 3.46; C6 2.21 1.83 1.85; H7 1.81 2.65 2.47; C8 3.72 1.77 1.94; H9 4.32 2.63 2.24; C10 4.15 0.45 2.07; H11 5.10 0.12 2.48; C12 2.94 -0.48 1.92; H13 3.01 -1.42 2.47; Ni(s) -0.82 1.04 -0.08; Ni(s) -0.26 -1.56 0.09; Si(s) 1.37 2.04 0.10; Ni(s) 4.81 1.08 0.12; Si(s) 3.30 -0.70 0.04"}, "run_times": ["a search for a fragment's poses with the learned potential PET-MAD (93 atoms): 643 s on 16 vCPUs (Intel Xeon).", "relaxations with a learned potential, and not DFT (93 atoms): 25 s on one shared H100.", "rev-vdW-DF2 relaxation of a slab, 6 runs (80 to 93 atoms): 40 to 173 s each on 16 vCPUs (AMD EPYC, Intel Xeon).", "rev-vdW-DF2 single point on a slab, with a search for lower electronic states, 3 runs (80 to 93 atoms): 25 to 291 s each on 16 vCPUs (AMD EPYC, Intel Xeon).", "r²SCAN+rVV10 single point on a slab, with a search for lower electronic states, 2 runs (80 to 93 atoms): 166 to 243 s each on 16 vCPUs (Intel Xeon).", "optB88-vdW single point on a slab, with a search for lower electronic states, 2 runs (80 to 93 atoms): 48 to 118 s each on 16 vCPUs (Intel Xeon).", "RPBE single point on a slab, with a search for lower electronic states, 2 runs (80 to 93 atoms): 28 to 42 s each on 16 vCPUs (AMD EPYC).", "rev-vdW-DF2 force constants of an adsorbate by finite differences in the DFT code, 3 runs (93 atoms): 471 to 937 s each on 16 vCPUs (AMD EPYC, Intel Xeon)."]}